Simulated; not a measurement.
{"formula": "Th2Ni17", "space_group": "P6_3/mmc", "property": "magnetic ground state among collinear orders", "method": {"name": "r²SCAN", "program": "dft", "known_error": "On metals of V to Ni other than oxides and halides in our tests, it told rightly whether a magnet has a net moment or is an antiferromagnet in 82 of 96, made strong magnets' net moments 14% too large on average, and gave moments to 13 of 22 that have no magnetic order. Its competing phases and elements may have used any of our builds. Put on one zero, their energies agreed within 0.13 meV per atom in nine of ten, but about one magnetic run in fifty ended in another state."}, "notes": ["The moments are spins alone, and a site's is that within a sphere whose radius is about 0.4 of its atom's shortest bond.", "A label such as Th1 counts that element's sites, in the structure's order.", "The values with spin–orbit coupling rest on a further run, with no atom moved and the spins started along c. All the others leave it out.", "Moments that are too large can reverse the polarisation's sign, as they do in iron.", "In our tests r²SCAN made most magnetic metals' net moments too large, a few by over half. A weak moment can be several times too large, and even a large one may not be real."], "caution": "Some of these results are doubtful; see the notes after them.", "values": {"magnetic_order": "ferromagnetic", "kind_of_order_is_decided_in_this_method": true, "net_moment_μB_per_formula_unit": 7.39, "magnetisation_T": 0.36, "site_moments_μB": {"Th1": -0.13, "Th2": -0.12, "Ni1": 0.51, "Ni2": 0.59, "Ni3": 0.53, "Ni4": 0.48}, "spin_polarisation_at_fermi_level_percent": -66, "with_spin_orbit": {"sizes_of_spin_moments_μB": {"Ni": {"from": 0.47, "to": 0.58}}, "net_spin_moment_μB_per_formula_unit": 7.25}, "without_it_on_the_same_k_points": {"sizes_of_spin_moments_μB": {"Ni": {"from": 0.48, "to": 0.59}}, "net_spin_moment_μB_per_formula_unit": 7.31}, "list_of_orders": [{"order": "parallel spins", "energy_meV_per_magnetic_atom": 0}, {"order": "spins opposed in 1/4 of the Ni2–Ni3 pairs at 2.37 Å (0.3 to 0.6 μB on only 97% of the Ni)", "energy_meV_per_magnetic_atom": 13.5}, {"order": "no moments", "energy_meV_per_magnetic_atom": 34}]}, "structure": {"cell": {"a": 8.296, "c": 7.989}, "sites": [["Th", "2b", 0, 0, 0.25], ["Th", "2c", "1/3", "2/3", 0.25], ["Ni", "4f", "1/3", "2/3", 0.6028], ["Ni", "6g", 0.5, 0, 0], ["Ni", "12j", 0.375, 0.0466, 0.25], ["Ni", "12k", 0.1658, 0.3316, 0.0193]], "relaxed_in": "r²SCAN", "starting_structure": "a calculated one from the Materials Project"}, "ground_state": {"method": "r²SCAN", "program": "dft", "energy_above_hull_meV_per_atom": 20}, "notes_on_the_results": {"notes": ["By their coarse meshes of k-points, the list's energies can be several meV off.", "The polarisation is averaged over about 0.1 eV, and is negative since it favours the minority spin.", "This is the lowest state found from 14 collinear starts. The list's distances and energies, per Ni, are from rougher runs with fewer k-points, on the structure relaxed from parallel spins. With the two compared states relaxed and with the full k-points, the best other state lies 13.2 meV per Ni higher."]}}